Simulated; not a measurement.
{"formula": "C10H5ClO3", "space_group": "P-1", "property": "electric field gradients and quadrupole couplings", "method": {"name": "r²SCAN+rVV10", "program": "dft", "known_error": "In our tests on 74 crystals, 83 quadrupole couplings of various elements lay typically 10% from the measured ones, and within 25% four times in five, though small ones can be far off."}, "notes": ["The gradients are for atoms at rest. Vzz is the tensor's principal value of largest size. A coupling is the size of eQVzz/h, for the isotope's tabulated quadrupole moment Q (Stone, IAEA, INDC(NDS)-0833, 2021). A site's number counts its element's sites in the structure's order.", "Our tests had no ²H. Where water or a CH₃, NH₃ or NH₄ group turns, a measured coupling is an average, and can be far smaller.", "The remaining notes are on the crystal's structure and ground state.", "In a crystal of molecules, the gap in r²SCAN+rVV10 was typically 35 to 45% narrower than by G₀W₀ in our tests."], "structure": {"cell": {"a": 3.769, "b": 5.826, "c": 18.275, "alpha": 85.66, "beta": 88.2, "gamma": 85.41}, "sites": [["C", "2i", 0.0124, 0.2396, 0.201], ["C", "2i", 0.0347, 0.3062, 0.3344], ["C", "2i", 0.0825, 0.1988, 0.0644], ["C", "2i", 0.1076, 0.3753, 0.2608], ["C", "2i", 0.1233, 0.437, 0.3899], ["C", "2i", 0.1358, 0.3263, 0.1287], ["C", "2i", 0.2728, 0.5802, 0.2452], ["C", "2i", 0.2823, 0.6428, 0.3713], ["C", "2i", 0.2998, 0.5269, 0.1201], ["C", "2i", 0.3596, 0.7188, 0.2996], ["H", "2i", 0.0794, 0.9503, 0.9255], ["H", "2i", 0.0944, 0.8524, 0.6533], ["H", "2i", 0.0697, 0.3828, 0.4468], ["H", "2i", 0.3938, 0.6004, 0.0675], ["H", "2i", 0.4924, 0.8745, 0.2848], ["O", "2i", 0.1602, 0.9313, 0.7884], ["O", "2i", 0.2069, 0.2485, 0.0033], ["O", "2i", 0.3639, 0.6549, 0.1746], ["Cl", "2i", 0.3944, 0.8066, 0.4415]], "relaxed_in": "r²SCAN+rVV10", "starting_structure": "a measured one from the Crystallography Open Database"}, "values": {"sites": {"C1": {"Vzz_1e21_V_per_m2": 4.09, "asymmetry": 0.19}, "C2": {"Vzz_1e21_V_per_m2": 3.23, "asymmetry": 0.12}, "C3": {"Vzz_1e21_V_per_m2": 5.26, "asymmetry": 0.33}, "C4": {"Vzz_1e21_V_per_m2": 1.97, "asymmetry": 0.25}, "C5": {"Vzz_1e21_V_per_m2": 2.46, "asymmetry": 0.37}, "C6": {"Vzz_1e21_V_per_m2": 1.38, "asymmetry": 0.09}, "C7": {"Vzz_1e21_V_per_m2": -3.78, "asymmetry": 0.48}, "C8": {"Vzz_1e21_V_per_m2": -3.64, "asymmetry": 0.58}, "C9": {"Vzz_1e21_V_per_m2": -5.07, "asymmetry": 0.34}, "C10": {"Vzz_1e21_V_per_m2": 2.35, "asymmetry": 0.42}, "H1": {"Vzz_1e21_V_per_m2": 2.44, "asymmetry": 0.0, "isotope": "2H", "quadrupole_coupling_size_MHz": 0.169, "highest_NQR_line_MHz": 0.127}, "H2": {"Vzz_1e21_V_per_m2": 2.85, "asymmetry": 0.04, "isotope": "2H", "quadrupole_coupling_size_MHz": 0.197, "highest_NQR_line_MHz": 0.15}, "H3": {"Vzz_1e21_V_per_m2": 2.87, "asymmetry": 0.07, "isotope": "2H", "quadrupole_coupling_size_MHz": 0.198, "highest_NQR_line_MHz": 0.152}, "H4": {"Vzz_1e21_V_per_m2": 2.6, "asymmetry": 0.08, "isotope": "2H", "quadrupole_coupling_size_MHz": 0.18, "highest_NQR_line_MHz": 0.138}, "H5": {"Vzz_1e21_V_per_m2": 2.7, "asymmetry": 0.07, "isotope": "2H", "quadrupole_coupling_size_MHz": 0.186, "highest_NQR_line_MHz": 0.143}, "O1": {"Vzz_1e21_V_per_m2": -16.4, "asymmetry": 0.02, "isotope": "17O", "quadrupole_coupling_size_MHz": 10.2, "highest_NQR_line_MHz": 3.05}, "O2": {"Vzz_1e21_V_per_m2": -18.2, "asymmetry": 0.29, "isotope": "17O", "quadrupole_coupling_size_MHz": 11.3, "highest_NQR_line_MHz": 3.33}, "O3": {"Vzz_1e21_V_per_m2": 14.7, "asymmetry": 0.02, "isotope": "17O", "quadrupole_coupling_size_MHz": 9.07, "highest_NQR_line_MHz": 2.72}, "Cl": {"Vzz_1e21_V_per_m2": 34.7, "asymmetry": 0.13, "Vzz_axis": "towards a neighbouring C", "isotope": "35Cl", "quadrupole_coupling_size_MHz": 68.5, "highest_NQR_line_MHz": 34.4}}}, "ground_state": {"method": "r²SCAN+rVV10", "program": "dft", "energy_above_hull_meV_per_atom": 306, "magnetic_order": "none"}, "notes_on_the_results": {"notes": ["By Löwdin's projections, Cl's p orbital along the axis of Vzz holds 1.28 electrons, and the two across it 1.93 each on average. These counts move charge from anions to cations, so they compare only between sites with like neighbours, and to about 0.03 electron. In our tests such counts followed large changes of a gradient, but not always those of about 10%."]}, "run_times": {"this_property": ["r²SCAN+rVV10 single point with electric field gradients (38 atoms, 100 k-points): 8 s on 16 vCPUs (AMD EPYC).", "r²SCAN+rVV10 single point (38 atoms, 100 k-points): 40 s on 16 vCPUs (Intel Xeon).", "Together these used 13 vCPU-minutes."]}}